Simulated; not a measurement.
{"formula": "Cs2AgAsSe4", "space_group": "P-1", "property": "Bader charges", "method": {"name": "r²SCAN+rVV10, with Bader's analysis of the density", "program": "our DFT code", "known_error": "In our tests on over 100 crystals, our DFT code's and VASP's mean charges of an element differed by 0.01 e in the median, and by about 0.3 e at most, in perchlorates, where our DFT code's match a calculation with all the electrons."}, "notes": ["Sites are numbered by element in the order of the structure's list, and are given only where an element's atoms differ by 0.05 e or more.", "A Bader charge is not an oxidation state: in a salt it's usually smaller, and in an alloy it also counts how the atoms share the space.", "Our own script averages the atoms' charges, and gives any maximum of the density on a bond between two like atoms of a non-metal or metalloid to those atoms.", "The remaining notes are on the crystal's structure and ground state.", "r²SCAN+rVV10 puts Cu's and Ag's filled d levels too high, so such a compound's gap is typically 0.6 to 1.1 eV too narrow, and can close."], "structure": {"cell": {"a": 7.064, "b": 7.403, "c": 11.439, "alpha": 72.87, "beta": 74.15, "gamma": 70.07}, "sites": [["Cs", "2i", 0.239, 0.2614, 0.1035], ["Cs", "2i", 0.2565, 0.0037, 0.6982], ["Ag", "2i", 0.1295, 0.5809, 0.5801], ["As", "2i", 0.36, 0.6445, 0.2699], ["Se", "2i", 0.2302, 0.8757, 0.3946], ["Se", "2i", 0.2303, 0.7716, 0.0881], ["Se", "2i", 0.2691, 0.3577, 0.3883], ["Se", "2i", 0.2807, 0.4368, 0.7794]], "relaxed_in": "r²SCAN+rVV10", "starting_structure": "a calculated one from the Open Quantum Materials Database"}, "values": {"mean_charges_e": {"Cs": 0.8, "Ag": 0.3, "As": 0.66, "Se": -0.64}, "charges_of_unlike_sites_e": {"Se1": -0.61, "Se2": -0.72, "Se3": -0.59, "Se4": -0.64}, "mean_basin_volumes_Å3": {"Cs": 38.6, "Ag": 23.4, "As": 17.7, "Se": 36.3}}, "ground_state": {"method": "r²SCAN+rVV10", "program": "our DFT code", "energy_above_hull_meV_per_atom": 4, "magnetic_order": "none"}, "run_times": {"this_property": ["Our DFT code, r²SCAN+rVV10 single point with Bader charges (16 atoms, 90 k-points): 37 s on 16 vCPUs (Intel Xeon)."]}}